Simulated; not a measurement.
{"formula": "NaPO3NH3", "space_group": "P6_3", "property": "point defect", "of": {"defect": "H vacancy"}, "method": {"name": "r²SCAN supercell at one k-point, searched from several starting structures in PBEsol, corrected for its size, and set against HSE06's band edges", "program": "VASP 6.6.1, with our DFT code for the band edges and the permittivity, and pydefect 0.10.1 for the correction"}, "notes": ["Charges from +1 to −1 were calculated, in a supercell of 108 atoms whose images lie 9.9 Å apart. There, at one mean-value k-point, away from Γ, VASP relaxed five defect structures with PBEsol, and then, with r²SCAN, the best at each charge that the defect held. A relaxation stops, often at its first step in the second functional, once it is predicted to gain under 4 meV more in the first or 8 meV in the second, and that gain is counted. One that runs out of steps may have up to 50 meV left. The size correction (after Kumagai and Oba) uses a static permittivity of 4.4 to 5.6 by axis.", "The remaining notes are on the crystal's structure and ground state.", "The gap in r²SCAN is typically 20 to 30% too narrow, by our tests."], "caution": "Some of these results are doubtful; see the notes after them.", "structure": {"cell": {"a": 5.743, "c": 5.995}, "sites": [["Na", "2a", 0, 0, 0], ["P", "2b", "1/3", "2/3", 0.1901], ["O", "6c", 0.1495, 0.3739, 0.2485], ["N", "2b", "1/3", "2/3", 0.8923], ["H", "6c", 0.1549, 0.6473, 0.8314]], "relaxed_in": "r²SCAN", "starting_structure": "a calculated one from the Materials Project"}, "values": {"host_band_gap_eV": 7.06, "stable_charges": [1, 0, -1], "transition_levels": [{"charges": "+1/0", "above_valence_band_eV": 1.28, "below_conduction_band_eV": 5.79}, {"charges": "0/-1", "above_valence_band_eV": 2.32, "below_conduction_band_eV": 4.75}], "formation_energy_with_fermi_level_at_valence_band_top_eV": {"+1": 1.15, "0": 2.43, "-1": 4.75}, "formation_energy_with_fermi_level_in_mid_gap_eV": 1.22, "growth_for_these_energies": {"chemical_potentials_from_elements_at_0_K_eV": {"H": -0.25}, "in_equilibrium_with": ["N₂ gas at 1000 K and 1 bar", "solid NaPO₃ from the Materials Project"]}, "unpaired_electrons": {"+1": 0, "0": 1, "-1": 0}, "capture_of_a_carrier": {"charge_before": 0, "captures": "electron", "zero_phonon_line_eV": 4.75, "relaxation_energy_eV": 1.45, "mean_phonon_energy_meV": 134, "huang_rhys_factor": null, "classical_barrier_to_nonradiative_capture_eV": 1.87, "emission_peak_if_radiative_eV": 3.3, "emission_width_at_300_K_eV": 1.04}}, "ground_state": {"method": "r²SCAN", "program": "our DFT code", "energy_above_hull_meV_per_atom": 0, "magnetic_order": "none"}, "notes_on_the_results": {"notes": ["Aligned by the mean electrostatic potential, HSE06's valence-band top lies 0.81 eV below r²SCAN's, and its conduction-band bottom 0.35 eV above r²SCAN's, whose gap is 5.90 eV with the supercell's settings. Unless it is said below, a deep level stays put while those edges move, so its depth changes by that edge's shift.", "At a charge of −1, its nearest N (at first 1.04 Å away) moves about 0.05 Å outwards. At a charge of 0, with one unpaired electron and 67% of the atoms' spin on one N, its nearest N (at first 1.04 Å away) moves about 0.15 Å outwards. At a charge of +1, its nearest N (at first 1.04 Å away) moves about 0.5 Å inwards, and one N and one O have formed a bond of 1.47 Å.", "By these energies the crystal can't form from H₂, N₂ and O₂ at 1000 K and 1 bar (−0.71 eV for H, −1.03 eV for N and −1.10 eV for O), so the growth that needs the least of those gases is taken, whether or not it is the best.", "At a charge of 0 the defect can capture an electron from the conduction-band bottom, which frees 4.75 eV. The atoms then move, by 2.8 amu^½ Å in mass-weighted distance, and give 1.45 eV to phonons, so the emission peaks at 3.30 eV. Of that relaxation, 0.44 eV is the correction for the cell's size, mostly for the ions' polarisation beyond it. The motion and its forces are only those within the cell. By the forces that set off that motion, the phonons' mean energy is 134 meV, and so the Huang–Rhys factor is 11. That makes the band 1.04 eV wide at half its height in the cold, and 1.04 eV at 300 K. The two states' parabolas cross 1.9 eV up, which is the classical barrier to capture without light. Any error in HSE06's gap passes into these energies. Stiff modes rule the phonons' mean energy, and far softer ones the atoms' motion, so that Huang–Rhys factor can't be trusted. In our tests in GaN, this method's emission peaks were 0.15 to 0.9 eV too low.", "With the Fermi level less than 2.31 eV below the conduction-band bottom its energy is below zero, so it would form until it had pushed the Fermi level back.", "HSE06 often makes so wide a gap too narrow, by a few tenths of an eV or, in the widest, by over 2 eV, so levels may lie further from one edge or both than is given, and one just inside the true gap may be missed. The edges' error also passes into the formation energies of charged states, and of those with a shallow or localised carrier."], "on_the_method": {"known_error": "This sort of defect wasn't checked systematically, but donors' levels deeper than 0.1 eV were 0.4 eV from measured ones on average, and anion vacancies' 0.6 eV; formation energies were 0.5 eV off for Schottky and Frenkel pairs, nearly all in halides, and a like calculation of neutral oxygen vacancies was 0.8 eV off."}}, "run_times": {"this_property": ["Our DFT code, r²SCAN single point (18 atoms, 4×4×4 k-mesh): 7 s on 4 vCPUs (AMD EPYC).", "Our DFT code, HSE06 single point (18 atoms, 4×4×4 k-mesh): 22 s on 16 vCPUs (AMD EPYC).", "Our DFT code, r²SCAN single point with band energies (18 atoms, 5×5×5 k-mesh, bands at 4 k-points): 12 s on 4 vCPUs (AMD EPYC).", "Our DFT code, r²SCAN DFPT Γ-point phonons, permittivity and Born charges with their ground state (18 atoms, 4×4×4 k-mesh, further k-points of its own for the field's response): 21 s on 16 vCPUs (AMD EPYC).", "pydefect, finite-size charge corrections, 6 runs: 2 to 4 s each on 4 vCPUs (AMD EPYC), summing to 16 s.", "Its runs, timed or not, include those on the perfect crystal, and any on an element, but not those behind its hull of competing phases."]}}